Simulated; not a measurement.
{"formula": "LaZn3Al", "space_group": "Cmme", "property": "orbital make-up of the electronic states", "method": {"name": "r²SCAN, with Löwdin's projections of the states", "program": "our DFT code", "known_error": "In our tests on 61 crystals, our DFT code and VASP agreed within 0.05 eV on a centre and 1 point on a share nine times in ten, but another choice of orbitals often changes a share by 10 to 60% of itself, and typically moves a centre by 0.1 eV, or by 0.3 for an early metal's d and 0.7 for a metal's p."}, "notes": ["Our DFT code projects the states on free atoms' orbitals, made orthogonal by Löwdin's method, and our own script averages over energy, so counts and shares are approximate.", "A shell's centre is the mean energy of the middle 80% of its filled states, over all its element's atoms, and its marks are the means around their 10% and 90% points. Its count includes its share of the bonds, so a formally empty shell has one too.", "In our tests against measurement (in arXiv:1505.05245 and arXiv:2007.11150), r²SCAN put the d states of Zn and Cd 1.6 to 3.2 eV too high.", "Energies are from the Fermi level, and states are counted down to −12 eV, or −17 for La 5d, Zn 3d and Al 3p. A shell may have gaps between its marks, so its centre is a mean and needn't be a level. Weight in a distant band can pull a mark far out, and the centre too.", "Densities of states are of both spins, and are converged to about 5%, except beside narrow peaks and in dips. Those at the Fermi level are averaged over about 0.1 eV, so beside a steep edge they take in its tail.", "The rest of the states lies in shells that aren't named, such as most elements' outer s, or in no orbital, as between the atoms. Most metals' empty p shells aren't projected on, so their neighbours' counts and shares take in part of that weight.", "The d shell of La is wide enough to take in part of the neighbours' states, so its weight in the filled states and at the Fermi level can be too high.", "The f shell of La is empty in the free atom, so its count is mixed in from other states, and its weight in the filled states and at the Fermi level depends much on the projection."], "caution": "The crystal's structure or ground state is in some doubt; see the notes after the results.", "structure": {"cell": {"a": 6.064, "b": 10.702, "c": 6.039}, "sites": [["La", "4g", 0, 0.25, 0.2504], ["Zn", "4a", 0.25, 0, 0], ["Zn", "8m", 0, 0.1333, 0.7548], ["Al", "4b", 0.25, 0, 0.5]], "relaxed_in": "r²SCAN", "starting_structure": "a guess, made by putting other elements into another crystal's structure, and relaxing or resizing it with learned potentials"}, "values": {"filled_shells": {"La 5d": {"electrons_per_atom": 2.7, "centre_eV": -1.85, "lower_mark_eV": -6.0, "upper_mark_eV": -0.2}, "La 4f": {"electrons_per_atom": 0.1, "centre_eV": -1.44, "lower_mark_eV": -4.9, "upper_mark_eV": -0.2}, "Zn 3d": {"electrons_per_atom": 9.9, "centre_eV": -7.28, "lower_mark_eV": -7.7, "upper_mark_eV": -6.8}, "Al 3p": {"electrons_per_atom": 2.9, "centre_eV": -2.67, "lower_mark_eV": -6.9, "upper_mark_eV": -0.5}}, "states_at_the_fermi_level_per_eV_per_atom": 0.47, "mean_states_per_eV_per_atom_in_ranges_from_the_fermi_level": {"−1.5 to 0 eV": 0.56, "−0.3 to 0 eV": 0.56, "0 to 0.3 eV": 0.38, "0 to 1.5 eV": 0.3}, "shares_at_the_fermi_level_percent": {"La 5d": 54, "Al 3p": 13, "La 4f": 3, "Zn 3d": 2, "the rest": 28}, "states_at_the_fermi_level_per_eV_per_atom_of_its_element": {"La 5d": 1.27, "La 4f": 0.078, "Zn 3d": 0.014, "Al 3p": 0.3}}, "ground_state": {"method": "r²SCAN", "program": "our DFT code", "energy_above_hull_meV_per_atom": 1, "magnetic_order": "none"}, "notes_on_the_results": {"notes": ["Within 1.5 eV of the Fermi level the density of states, per eV and atom and averaged over about 0.1 eV, is highest (0.72) at −0.70 eV. It stays above half of that from −1.53 to +0.23 eV, which reaches beyond those 1.5 eV. Within 1.5 eV of the Fermi level it is lowest (0.19) at +0.90 eV.", "The remaining notes are on the crystal's structure and ground state.", "Learned potentials relaxed some other structures of this formula and put them higher, and DFT didn't calculate them, so one may still be lower."]}, "run_times": {"this_property": ["Our DFT code, r²SCAN single point with density of states (10 atoms, 294 k-points, 1,859-point k-mesh for the density of states): 20 s on 16 vCPUs (Intel Xeon)."]}}